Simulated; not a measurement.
{"formula": "Si2TeSe3", "space_group": "Cm", "property": "Raman spectrum", "method": {"name": "harmonic modes at Γ, from force constants by displacements in r²SCAN+rVV10, and Born charges and Raman tensors by perturbation theory in r²SCAN, with Placzek's formula for a powder's areas at 532 nm and 300 K, off resonance", "program": "The DFT code, with our own scripts for the modes, their symmetries and their areas", "known_error": "In our tests on 40 insulators, half of 110 measured Raman lines were met within 1.4%, and nine in ten within 7%; the line of largest area was the one that is measured strongest in 8 of 10 crystals (whose spectra we took from memory), and no efficiency was set against a measured one."}, "notes": ["Strongest means of largest area. Widths aren't calculated, and a narrow line may stand taller.", "Only a few kinds of bond are examined in naming a mode's motion, so it may also stretch others.", "Polar modes are given at their transverse frequencies, with only the Raman area that is scattered within about 15 cm⁻¹ of those. Their longitudinal and oblique waves scatter at other frequencies, and are left out of the lines, the total and the shares.", "The values leave out spin–orbit coupling.", "The remaining notes are on the crystal's structure and ground state.", "The gap in r²SCAN+rVV10 is typically 20 to 30% too narrow, by our tests."], "caution": "Some of these results are doubtful; see the notes after them.", "values": {"lines_allowed_by_symmetry": 15, "strongest_line_cm-1": 225, "strongest_line_percent_of_area": 39, "strongest_line_efficiency_1e-9_per_cm_per_sr": 2500, "total_efficiency_1e-9_per_cm_per_sr": 6400, "lines": [{"frequency_cm-1": 48, "symmetry": "A′", "area_percent_of_strongest": null, "kinetic_energy_and_motion": "Se 69%, Te 31%"}, {"frequency_cm-1": 76, "symmetry": "A′", "area_percent_of_strongest": 28, "kinetic_energy_and_motion": "Se 73%, Te 27%"}, {"frequency_cm-1": 97, "symmetry": "A′", "area_percent_of_strongest": "<1", "kinetic_energy_and_motion": "Se 79%"}, {"frequency_cm-1": 100, "symmetry": "A″", "area_percent_of_strongest": 38, "kinetic_energy_and_motion": "Te 48%, Se 38%"}, {"frequency_cm-1": 109, "symmetry": "A′", "area_percent_of_strongest": 5, "kinetic_energy_and_motion": "Se 74%, Te 21%"}, {"frequency_cm-1": 111, "symmetry": "A″", "area_percent_of_strongest": 12, "kinetic_energy_and_motion": "Se 78%, Si 20%"}, {"frequency_cm-1": 176, "symmetry": "A′", "area_percent_of_strongest": 50, "kinetic_energy_and_motion": "Se 61%, Te 30%"}, {"frequency_cm-1": 189, "symmetry": "A″", "area_percent_of_strongest": "<1", "kinetic_energy_and_motion": "Se 83%"}, {"frequency_cm-1": 225, "symmetry": "A′", "area_percent_of_strongest": 100, "kinetic_energy_and_motion": "Se 88%"}, {"frequency_cm-1": 325, "symmetry": "A″", "area_percent_of_strongest": 7, "kinetic_energy_and_motion": "Si 84%"}, {"frequency_cm-1": 344, "symmetry": "A″", "area_percent_of_strongest": 4, "kinetic_energy_and_motion": "Si 81%, Se 18%; stretches Si–Se"}, {"frequency_cm-1": 365, "symmetry": "A″", "area_percent_of_strongest": "<1", "kinetic_energy_and_motion": "Si 85%; stretches Si–Se"}, {"frequency_cm-1": 419, "symmetry": "A′", "area_percent_of_strongest": "<1", "kinetic_energy_and_motion": "Si 81%; stretches Si–Se"}, {"frequency_cm-1": 448, "symmetry": "A′", "area_percent_of_strongest": "<1", "kinetic_energy_and_motion": "Si 79%, Se 21%; stretches Si–Se"}, {"frequency_cm-1": 481, "symmetry": "A′", "area_percent_of_strongest": 7, "kinetic_energy_and_motion": "Si 90%; stretches Si–Se"}], "optical_modes_by_where_symmetry_allows_them": {"Raman and infrared": "9A′ + 6A″"}, "mean_electronic_permittivity": 5.28}, "structure": {"cell": {"a": 11.356, "b": 5.985, "c": 6.254, "beta": 122.02}, "sites": [["Si", "4b", 0, 0.2455, 0], ["Te", "2a", 0.3642, 0, 0.6309], ["Se", "2a", 0.1269, 0, 0.9208], ["Se", "2a", 0.6197, 0, 0.3191], ["Se", "2a", 0.88, 0, 0.0957]], "relaxed_in": "r²SCAN+rVV10", "starting_structure": "a calculated one from the Open Quantum Materials Database"}, "ground_state": {"method": "r²SCAN+rVV10", "program": "dft", "energy_above_hull_meV_per_atom": 31, "magnetic_order": "none"}, "notes_on_the_results": {"notes": ["Its lines under 50 cm⁻¹ aren't counted among the strongest, in the shares or in the efficiencies. They lie close to the laser's own line, and their areas go nearly as the inverse square of an unsure frequency. As calculated, and in percent of the strongest line above 50 cm⁻¹, the area is 3 at 48 cm⁻¹.", "In the vibration at 225 cm⁻¹, with the largest move of an atom taken as 0.1 Å, the first-order changes of length include +0.05 to +0.06 Å for Si–Se (2.29 to 2.30 Å long) and +0.06 Å for Si–Te (2.50 Å long).", "For the three strongest lines above 50 cm⁻¹, the sites with at least 15% of the kinetic energy are: Se1 (39%) and Se3 (39%) in the A′ line at 225 cm⁻¹; Se2 (45%) and Te (30%) in the A′ line at 176 cm⁻¹; Te (48%) and Se2 (31%) in the A″ line at 100 cm⁻¹. An element's sites are numbered in the structure's order.", "With a least direct gap of only 1.64 eV in r²SCAN+rVV10, the Raman strengths are rough, and in our test a gap of 1.2 eV gave ZnO the wrong strongest line. They grow fast as a gap narrows, so any error in the gap shows in them, and a laser of 2.33 eV that is near the real gap, or above it, gives other strengths, by resonance.", "In its harmonic spectrum, by frozen waves, a mode at Γ or on the zone's boundary is too soft, beside the calculation's noise, to be sure of its frequency or that it's real."]}, "run_times": {"this_property": ["r²SCAN+rVV10 finite-difference Γ-point phonons with their ground state (6 atoms, 96 k-points): 67 s on 16 vCPUs (AMD EPYC).", "r²SCAN DFPT permittivity and Born charges with their ground state (6 atoms, 96 k-points, further k-points of its own for the field's response): 24 s on 16 vCPUs (AMD EPYC).", "r²SCAN DFPT Raman tensors and χ⁽²⁾ with their ground state (6 atoms, 4×4×4 k-mesh, 6×6×6 k-mesh for the density and further k-points of its own for the field's response): 92 s on 16 vCPUs (AMD EPYC).", "Together these used 49 vCPU-minutes."]}}